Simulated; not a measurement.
{"formula": "Y4PdZn3", "space_group": "P4/mmm", "property": "optical response and colour of a metal", "method": {"name": "r²SCAN", "program": "dft", "known_error": "In our tests on 21 metals, its reflectance near 633 nm missed the measured one by 4 percentage points in the median, but by 19 to 28 in copper, TiN and AuAl₂, and in an earlier test by 38 in VN."}, "notes": ["The spectrum is that of independent particles, without local fields or spin–orbit coupling. The free electrons' damping isn't calculated, but taken as 0.1 eV. The transitions between bands are smeared by 0.1 eV, and their lifetimes, which would smooth peaks and dips, are left out.", "A reflectance is a flat surface's at normal incidence, and the colour is that of its mirror reflection in daylight. They and ε are means over polarisations. The film is free-standing and has that mean ε, and the sunlight is AM1.5G. The sphere is far smaller than the wavelength, and a value for a range is a mean over photon energy.", "The lowest plasmon is taken as the first energy at which ε₁ rises through zero with an ε₂ under 2, or under 5 if that zero is sharp. The strongest peak of energy loss can lie far higher. Over 8 eV ε₁ often grazes zero, so the plasmon can be many eV wide, and another zero could have counted. Its energy hasn't been tested against measurement."], "values": {"unscreened_plasma_energy_of_free_electrons_eV": 3.81, "least_unscreened_plasma_energy_over_polarisations_eV": 3.1, "polarisation_of_plasmon_and_onset": "across c", "lowest_plasmon_eV": 12.24, "interband_onset_eV": null, "reflectance_percent": {"450 nm": 43, "550 nm": 46, "633 nm": 51, "650 nm": 52}, "permittivity_at_633_nm": {"ε1": -2.2, "ε2": 14}, "interband_ε2": {"0.5 eV": 38, "0.75 eV": 40, "1 eV": 29, "1.25 eV": 19, "1.5 eV": 15, "2 eV": 13, "3 eV": 11, "5 eV": 6.3}, "plasmonic_quality_−ε1/ε2_at_633_nm": 0.16, "colour_CIELAB": {"L*": 74, "a*": 3, "b*": 4, "C*": 5}, "sunlight_absorbed_by_an_opaque_piece_percent": 45, "daylight_through_a_10_nm_film_percent": 35, "width_of_hyperbolic_range_eV": 0.0, "absorption_of_a_small_sphere_in_water_um2_per_um3": {"400 to 700 nm": 20, "700 to 1350 nm": 7.5}, "mean_interband_ε2_from_800_to_2500_nm": 28}, "structure": {"cell": {"a": 3.557, "c": 14.094}, "sites": [["Y", "2g", 0, 0, 0.1209], ["Y", "2g", 0, 0, 0.374], ["Pd", "1c", 0.5, 0.5, 0], ["Zn", "1d", 0.5, 0.5, 0.5], ["Zn", "2h", 0.5, 0.5, 0.2496]], "relaxed_in": "r²SCAN", "starting_structure": "a calculated one from the Alexandria database"}, "ground_state": {"method": "r²SCAN", "program": "dft", "energy_above_hull_meV_per_atom": 3, "magnetic_order": "none"}, "notes_on_the_results": {"notes": ["The free electrons' plasma energy is 3.81 eV (4.1 across c and 3.1 along c). The plasmon is given for light polarised across c, where the crystal conducts best. That polarisation's ε₁ first rises through zero at 2.20 eV, but with an ε₂ of 12 that is too damped to count as a plasmon. The lowest zero that is sharp, or has little loss, is the plasmon at 12.24 eV.", "For light polarised across c, the ε₂ of the transitions between bands is already over 1 at 0.3 eV, the lowest energy that is looked at, so no onset is given. A clear window, in which it stays under 1 just above the plasmon, is looked for only where the plasmon lies under 5 eV.", "At 633 nm, depending on the polarisation, it reflects 51% across c and 53% along c, a contrast of 2 points.", "The absorption of a small sphere of it in water has no strong, clear peak between 0.5 and 5 eV, but rises to 84 μm² per μm³ by 5 eV. The sphere's plasmon needs ε₁ near −3.5 and a small ε₂.", "From 2.20 eV to 2.60 eV, ε₁ is negative for one polarisation and positive for another, and that is the widest of several such stretches. But to count as hyperbolic it has to be larger in size than ε₂ in both, and no such range is 0.05 eV wide. Within that stretch it comes nearest at 2.43 eV, where ε is 0.81 + 12i across c and −0.78 + 11i along c."]}, "run_times": {"this_property": ["r²SCAN single point with independent-particle optics (8 atoms, 324 k-points, 162-point k-mesh for the optics, 127 bands, k·p interpolation between the k-points): 67 s on 4 vCPUs (AMD EPYC)."]}}